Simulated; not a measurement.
{"material": "amorphous SiO₂/largely crystalline HfO₂ with an oxide layer of 50% Gd and 50% Ta", "family": "dipole layers between amorphous silica and largely crystalline hafnia", "design": {"dopant": "Gd", "codopant": "Ta", "share": 50}, "added_cations_1e14_per_cm2": {"Gd": 3.63, "Ta": 3.63}, "method": "Learned potentials made this structure. NEP89 quenched the two films, and PET-MAD relaxed them, and then, with every mass set to 25 u, melted the middle of the stack at 5000 K, held it at 3200 K for 4.5 ps, cooled it to 1400 K in 9 ps and then to 100 K, and relaxed it. r²SCAN in VASP at 420 eV (PAW, Γ point, dipole correction) then relaxed it for up to 12 steps, towards 0.12 eV/Å. Atoms tagged 0 stayed where the potentials put them, and those tagged 2 moved as one body. A threshold shift is the vacuum step of a blank, which is the same stack with a layer of HfO₂, less this stack's. The learned potential is poor for open 4f shells, so it melted Y in place of Gd, and only the DFT relaxation tells the two apart. There Gd is trivalent, with its 4f electrons held in the core, so their levels are left out of the gap. Our DFT code has no PAW file of Eu, Gd or Yb with 4f in the core, so VASP calculated these cells. The undoped ones are our DFT code's.", "check_against_measurements": "This method missed its check: for six elements, differences between mean shifts were 0.32 V off, where 0.25 was allowed and predicting no change gives 0.44. That supports a large change's direction, and not its size. The other quantities are unchecked. Measured with Gd alone, in other stacks: about −0.35 V from a cap of unknown dose, though +0.11 V without the gate's silicon overlayer (Caraveo-Frescas et al., Applied Physics Letters, 2012).", "limits": "There is no silicon channel, gate metal or fixed charge, and the layer was put at the interface by hand. The potentials have no explicit long-range electrostatics. PET-MAD's energies favour large dipoles more than r²SCAN's do, so it probably exaggerates differences between layers. The slab's free faces can set its gap. The melt's height is fixed by an assumed volume for each oxide, which the added thickness mostly repeats.", "note": "This is one small glass. Its step scatters from glass to glass by 0.6 to 1.2 V, depending on the layer, so only the mean of many is a prediction. A state's shares are of its weight inside VASP's PAW spheres, and another division would give other shares.", "zero_of_the_shifts": "The blank only adds HfO₂ to HfO₂, which should shift nothing, yet its vacuum step lies 0.26 ± 0.05 V from that of the stack with no layer, for an unknown cause. So the zero of these shifts is unsure by about that much, and those from the blank were mostly more negative than the measured ones. This layer's mean shift is negative from the blank and positive from the stack with no layer, so the calculation doesn't show which way it moves a threshold.", "threshold_shift_of_all_cells_V": {"mean": -0.164, "standard_error": 0.07, "cells": 128, "mean_from_the_stack_with_no_layer": 0.1}, "r2SCAN": {"vacuum_step_hafnia_less_silica_eV": -1.96, "slab_gap_eV": 3.666, "highest_filled_state_shares": {"O": 0.95, "Si": 0.02, "Hf": 0.0, "Gd": 0.03, "Ta": 0.0}, "lowest_empty_state_shares": {"O": 0.16, "Si": 0.0, "Hf": 0.82, "Gd": 0.0, "Ta": 0.02}, "threshold_shift_V": 0.789, "largest_force_left_eV_per_angstrom": 0.843, "dopants": {"Gd": {"effective_coordination_number": 4.9, "oxygen_bond_angstrom": 2.268, "share_of_its_oxygens_on_Si": 0.53, "share_of_its_oxygens_on_Hf": 0.24}, "Ta": {"effective_coordination_number": 4.96, "oxygen_bond_angstrom": 1.941, "share_of_its_oxygens_on_Si": 0.05, "share_of_its_oxygens_on_Hf": 0.74}}, "Si_O_Si_bridges": 45, "oxygens_on_one_Si": 7, "O_O_bonds": 0}, "structure_from_the_learned_potentials": {"cell_angstrom": [10.5, 10.5, 29.0], "elements": "O O O O O Si Si O O O O O O O Si O O Si O O O Si Si Si Si O O Si O O O Si O Si O O O O O O O Si O O O Si O Si O O Si Si O O Si O Si O O Si Si O O O Si O Si O O Si O Si Hf Hf Hf Hf Hf O O O O Hf O O Hf O Hf Hf Hf O O O O Hf O Hf O O O O O O O O O O O O O O O Hf Hf O Hf O Hf O O O Hf O Hf O O O O Hf O Hf O Hf Hf Hf O O O O O O O O O Hf O O O Gd O Ta O Ta O Gd Gd O Ta O O Gd Ta O O O O O O O", "tags": "111011110011111000011110100010110000011011011000010000010010110001100001212121212122212122111222111222212211211212212212111122111111212212212211111111111111111111111111", "positions_angstrom": [[2.926, 8.597, 13.045], [2.63, 7.805, 10.456], [4.236, 4.278, 11.133], [6.349, 4.383, 5.685], [6.83, 9.004, 9.115], [3.412, 7.61, 11.877], [2.73, 4.655, 11.499], [5.104, 7.531, 11.531], [3.03, 7.819, 6.038], [0.044, 4.913, 8.416], [10.379, 0.338, 9.786], [9.889, 4.713, 11.946], [7.942, 0.824, 10.769], [6.518, 5.187, 11.671], [3.418, 0.943, 10.844], [4.617, 9.996, 6.206], [5.6, 1.878, 5.692], [1.66, 4.864, 8.472], [2.139, 3.711, 7.44], [2.821, 6.137, 12.274], [7.789, 7.574, 11.473], [5.728, 3.769, 11.442], [2.475, 8.942, 9.333], [7.954, 4.515, 5.95], [6.461, 6.657, 10.991], [3.749, 8.804, 8.387], [10.024, 2.492, 7.371], [2.183, 3.877, 5.819], [3.786, 1.931, 9.637], [4.959, 3.397, 7.765], [2.992, 1.628, 12.266], [9.349, 3.336, 11.408], [3.728, 3.622, 5.389], [8.817, 10.15, 6.086], [9.662, 0.844, 5.354], [1.021, 2.878, 5.224], [1.15, 9.013, 8.384], [4.613, 0.888, 14.398], [6.455, 6.499, 9.374], [2.187, 6.271, 7.877], [2.052, 4.688, 10.017], [4.503, 1.48, 12.947], [5.723, 0.973, 8.164], [9.71, 8.304, 9.882], [2.525, 10.289, 10.25], [6.803, 7.678, 8.237], [1.872, 5.429, 5.41], [10.202, 9.527, 8.868], [5.679, 7.827, 7.068], [5.127, 3.19, 16.115], [5.149, 3.364, 6.137], [10.038, 2.383, 5.743], [9.385, 9.998, 7.587], [8.171, 4.303, 7.565], [5.798, 0.552, 6.582], [4.86, 0.442, 11.601], [9.48, 3.697, 8.313], [8.848, 3.365, 5.203], [10.119, 1.927, 11.813], [4.233, 8.568, 6.872], [9.417, 8.131, 11.492], [9.096, 3.264, 9.811], [7.244, 10.468, 6.202], [8.555, 5.945, 5.433], [9.135, 7.288, 6.152], [1.9, 3.945, 12.639], [5.202, 2.321, 8.926], [8.223, 7.359, 7.511], [0.26, 7.228, 6.33], [1.817, 6.752, 6.366], [8.934, 8.699, 5.351], [9.477, 0.609, 11.101], [0.912, 1.353, 23.36], [5.883, 4.588, 19.937], [3.507, 3.103, 22.276], [6.848, 8.041, 17.011], [8.755, 6.603, 22.252], [3.382, 6.631, 20.085], [2.39, 4.852, 21.98], [10.2, 8.212, 17.513], [7.635, 4.854, 21.968], [5.568, 1.279, 16.177], [4.878, 3.107, 23.749], [7.32, 10.097, 23.785], [6.172, 1.351, 23.372], [9.062, 10.349, 20.114], [3.508, 6.605, 22.273], [9.699, 4.91, 19.403], [8.753, 10.103, 22.251], [2.064, 3.1, 23.797], [7.486, 4.43, 15.156], [7.098, 1.942, 17.39], [2.478, 5.499, 17.649], [6.172, 4.853, 23.369], [10.122, 3.102, 23.727], [0.916, 4.85, 23.362], [0.557, 6.634, 19.309], [7.498, 4.667, 18.585], [10.097, 5.221, 17.424], [4.917, 1.359, 21.79], [4.917, 8.353, 21.789], [7.321, 6.603, 23.783], [2.063, 6.603, 23.789], [4.956, 8.466, 18.114], [7.636, 8.352, 21.965], [10.164, 1.356, 21.771], [4.695, 4.663, 18.32], [8.985, 2.953, 20.132], [10.165, 8.357, 21.772], [7.682, 8.447, 18.747], [6.324, 2.625, 19.872], [6.174, 8.35, 23.367], [6.394, 4.472, 16.855], [7.32, 3.104, 23.785], [0.916, 8.354, 23.36], [0.874, 3.538, 19.421], [3.505, 10.106, 22.272], [4.876, 10.106, 23.744], [10.374, 7.404, 12.56], [2.062, 10.103, 23.793], [2.628, 9.938, 18.101], [8.801, 6.589, 20.209], [4.675, 1.325, 19.671], [6.412, 0.118, 19.665], [10.123, 6.604, 23.727], [4.876, 6.604, 23.749], [3.838, 3.164, 20.142], [5.844, 8.692, 19.915], [3.929, 9.951, 20.116], [2.541, 3.531, 18.347], [4.37, 0.725, 17.69], [9.781, 8.373, 19.479], [8.753, 3.104, 22.252], [7.884, 1.476, 19.132], [2.389, 1.355, 21.977], [10.164, 4.851, 21.774], [2.34, 1.404, 19.0], [2.391, 8.356, 21.979], [4.915, 4.858, 21.789], [1.017, 6.898, 15.337], [10.12, 10.109, 23.726], [7.636, 1.352, 21.974], [0.984, 9.824, 19.35], [0.406, 1.326, 19.733], [9.891, 3.022, 14.671], [7.129, 9.543, 13.253], [8.159, 8.041, 15.499], [1.22, 8.892, 14.469], [1.802, 10.237, 16.295], [8.018, 9.793, 14.776], [7.465, 1.359, 14.793], [3.991, 6.64, 18.387], [6.585, 9.874, 16.185], [0.384, 1.528, 16.122], [0.659, 5.464, 13.448], [9.522, 9.711, 12.004], [0.81, 6.678, 17.321], [5.817, 6.633, 19.647], [2.55, 7.907, 17.723], [6.648, 9.744, 11.076], [8.139, 2.998, 14.189], [5.48, 2.785, 12.757], [7.952, 3.146, 12.314], [9.886, 10.276, 14.796], [6.142, 2.932, 10.104], [1.908, 2.85, 16.682], [5.741, 6.385, 16.724], [9.821, 1.41, 18.071]]}, "structure_after_r2SCAN": {"cell_angstrom": [10.5, 10.5, 29.0], "elements": "O O O O O Si Si O O O O O O O Si O O Si O O O Si Si Si Si O O Si O O O Si O Si O O O O O O O Si O O O Si O Si O O Si Si O O Si O Si O O Si Si O O O Si O Si O O Si O Si Hf Hf Hf Hf Hf O O O O Hf O O Hf O Hf Hf Hf O O O O Hf O Hf O O O O O O O O O O O O O O O Hf Hf O Hf O Hf O O O Hf O Hf O O O O Hf O Hf O Hf Hf Hf O O O O O O O O O Hf O O O Gd O Ta O Ta O Gd Gd O Ta O O Gd Ta O O O O O O O", "tags": "111011110011111000011110100010110000011011011000010000010010110001100001212121212122212122111222111222212211211212212212111122111111212212212211111111111111111111111111", "positions_angstrom": [[2.831, 8.619, 12.91], [2.593, 7.736, 10.409], [4.15, 3.972, 11.179], [6.349, 4.383, 5.685], [6.863, 9.045, 9.017], [3.425, 7.615, 11.812], [2.74, 4.7, 11.511], [5.11, 7.681, 11.421], [3.03, 7.819, 6.038], [0.044, 4.913, 8.416], [10.394, 0.332, 9.815], [9.574, 4.632, 11.972], [7.969, 0.626, 10.827], [6.314, 5.233, 11.64], [3.229, 1.03, 10.698], [4.617, 9.996, 6.206], [5.6, 1.878, 5.692], [1.66, 4.864, 8.472], [2.139, 3.711, 7.44], [3.185, 6.098, 12.232], [7.751, 7.591, 11.446], [5.742, 3.689, 11.465], [2.46, 8.895, 9.318], [7.954, 4.515, 5.95], [6.416, 6.697, 10.97], [3.749, 8.804, 8.387], [10.024, 2.492, 7.371], [2.183, 3.877, 5.819], [3.623, 1.896, 9.416], [4.959, 3.397, 7.765], [2.736, 1.781, 12.064], [9.1, 3.262, 11.369], [3.728, 3.622, 5.389], [8.817, 10.15, 6.086], [9.662, 0.844, 5.354], [1.021, 2.878, 5.224], [1.15, 9.013, 8.384], [4.113, 0.858, 14.219], [6.438, 6.514, 9.358], [2.187, 6.271, 7.877], [2.074, 4.729, 10.016], [4.205, 1.585, 12.826], [5.723, 0.973, 8.164], [9.684, 8.304, 9.865], [2.474, 10.232, 10.247], [6.803, 7.678, 8.237], [1.872, 5.429, 5.41], [10.202, 9.527, 8.868], [5.679, 7.827, 7.068], [4.32, 3.247, 15.851], [5.149, 3.364, 6.137], [10.038, 2.383, 5.743], [9.385, 9.998, 7.587], [8.171, 4.303, 7.565], [5.798, 0.552, 6.582], [4.662, 0.628, 11.497], [9.48, 3.697, 8.313], [8.848, 3.365, 5.203], [9.91, 1.913, 11.89], [4.233, 8.568, 6.872], [9.374, 8.054, 11.452], [9.05, 3.184, 9.766], [7.244, 10.468, 6.202], [8.555, 5.945, 5.433], [9.135, 7.288, 6.152], [1.764, 4.117, 12.631], [5.118, 2.298, 8.894], [8.223, 7.359, 7.511], [0.26, 7.228, 6.33], [1.817, 6.752, 6.366], [8.934, 8.699, 5.351], [9.497, 0.514, 11.15], [0.317, 1.489, 22.961], [5.896, 5.014, 19.656], [2.912, 3.239, 21.876], [6.177, 8.1, 16.74], [8.16, 6.739, 21.853], [2.85, 6.814, 19.79], [1.795, 4.987, 21.581], [9.616, 8.297, 17.183], [7.04, 4.99, 21.568], [4.945, 1.36, 15.949], [4.282, 3.243, 23.35], [6.724, 10.233, 23.386], [5.576, 1.487, 22.972], [8.46, 10.481, 19.752], [2.912, 6.74, 21.874], [9.22, 5.028, 18.961], [8.158, 10.238, 21.852], [1.469, 3.236, 23.398], [6.824, 4.425, 14.952], [6.264, 2.324, 17.215], [1.989, 5.54, 17.442], [5.577, 4.988, 22.97], [9.527, 3.238, 23.328], [0.321, 4.986, 22.963], [-0.085, 6.742, 19.012], [7.107, 4.854, 18.088], [9.699, 5.311, 17.025], [4.322, 1.495, 21.391], [4.322, 8.489, 21.39], [6.726, 6.739, 23.384], [1.467, 6.739, 23.39], [4.306, 8.64, 17.805], [7.041, 8.488, 21.566], [9.569, 1.492, 21.372], [4.341, 4.768, 18.277], [8.32, 3.162, 19.786], [9.57, 8.493, 21.373], [7.075, 8.587, 18.419], [5.705, 2.956, 19.676], [5.578, 8.486, 22.968], [5.656, 4.444, 16.595], [6.725, 3.24, 23.386], [0.321, 8.49, 22.961], [0.205, 3.587, 18.984], [2.91, 10.242, 21.873], [4.281, 10.242, 23.345], [10.259, 7.227, 12.522], [1.466, 10.239, 23.394], [2.084, 9.991, 17.749], [8.089, 6.616, 19.834], [4.219, 1.589, 19.33], [5.874, 0.307, 19.323], [9.528, 6.74, 23.328], [4.281, 6.74, 23.35], [2.855, 2.967, 19.674], [5.231, 8.921, 19.562], [3.291, 10.234, 19.741], [1.827, 3.551, 17.859], [3.712, 0.899, 17.444], [9.158, 8.456, 19.117], [8.158, 3.24, 21.853], [7.252, 1.723, 18.843], [1.794, 1.491, 21.578], [9.569, 4.987, 21.375], [1.19, 1.433, 17.94], [1.796, 8.492, 21.58], [4.32, 4.993, 21.39], [0.641, 6.978, 15.097], [9.525, 10.244, 23.327], [7.04, 1.488, 21.575], [0.36, 9.841, 19.03], [-0.311, 1.282, 19.304], [9.347, 3.154, 14.442], [6.907, 9.667, 13.045], [7.53, 8.079, 15.334], [0.771, 8.864, 13.872], [1.399, 10.164, 15.89], [7.537, 9.882, 14.698], [6.959, 1.43, 14.779], [3.491, 6.68, 18.102], [5.971, 9.976, 16.028], [-0.005, 1.483, 15.954], [0.216, 5.052, 13.723], [9.764, 9.616, 12.048], [0.337, 6.846, 17.0], [5.296, 6.893, 19.306], [1.985, 7.95, 17.468], [6.363, 9.819, 10.888], [7.572, 3.023, 14.021], [5.368, 2.776, 12.882], [7.555, 3.124, 12.065], [9.367, 10.324, 14.664], [6.045, 2.815, 10.11], [1.186, 3.272, 16.054], [5.045, 6.438, 16.505], [8.99, 1.497, 17.724]]}, "run_times": ["melt and quench of 2 cells with the learned potential PET-MAD, 64 runs (168 atoms): 2,312 to 5,656 s each on 4 vCPUs (AMD EPYC, Intel Xeon).", "r²SCAN relaxation in VASP, 128 runs (168 atoms): 1,260 to 5,704 s each on 16 vCPUs (AMD EPYC, Intel Xeon).", "HSE06 single point in VASP, 4 runs (168 atoms): 2,047 to 4,325 s each on 16 vCPUs (AMD EPYC)."]}